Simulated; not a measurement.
{"formula": "Rh5CuGa4", "space_group": "P4/mmm", "property": "orbital make-up of the electronic states", "method": {"name": "r²SCAN, with Löwdin's projections of the states", "program": "our DFT code", "known_error": "In our tests on 61 crystals, our DFT code and VASP agreed within 0.05 eV on a centre and 1 point on a share nine times in ten, but another choice of orbitals often changes a share by 10 to 60% of itself, and typically moves a centre by 0.1 eV, or by 0.3 for an early metal's d and 0.7 for a metal's p."}, "notes": ["Our DFT code projects the states on free atoms' orbitals, made orthogonal by Löwdin's method, and our own script averages over energy, so counts and shares are approximate.", "A shell's centre is the mean energy of the middle 80% of its filled states, over all its element's atoms, and its marks are the means around their 10% and 90% points. Its count includes its share of the bonds, so a formally empty shell has one too.", "Energies are from the Fermi level, and states are counted down to −12 eV, or −17 for Ga 4s and Ga 4p. A shell may have gaps between its marks, so its centre is a mean and needn't be a level. Weight in a distant band can pull a mark far out, and the centre too.", "Densities of states are of both spins, and are converged to about 5%, except beside narrow peaks and in dips. Those at the Fermi level are averaged over about 0.1 eV, so beside a steep edge they take in its tail.", "The rest of the states lies in shells that aren't named, such as most elements' outer s, or in no orbital, as between the atoms. Most metals' empty p shells aren't projected on, so their neighbours' counts and shares take in part of that weight."], "values": {"filled_shells": {"Rh 4d": {"electrons_per_atom": 8.4, "centre_eV": -2.81, "lower_mark_eV": -5.3, "upper_mark_eV": -0.9}, "Cu 3d": {"electrons_per_atom": 9.7, "centre_eV": -2.23, "lower_mark_eV": -3.8, "upper_mark_eV": -0.8}, "Ga 4s": {"electrons_per_atom": 1.0, "centre_eV": -7.97, "lower_mark_eV": -10.0, "upper_mark_eV": -4.6}, "Ga 4p": {"electrons_per_atom": 2.0, "centre_eV": -4.6, "lower_mark_eV": -8.5, "upper_mark_eV": -1.6}}, "states_at_the_fermi_level_per_eV_per_atom": 0.3, "mean_states_per_eV_per_atom_in_ranges_from_the_fermi_level": {"−1.5 to 0 eV": 0.77, "−0.3 to 0 eV": 0.35, "0 to 0.3 eV": 0.26, "0 to 1.5 eV": 0.37}, "shares_at_the_fermi_level_percent": {"Rh 4d": 71, "Ga 4p": 11, "Cu 3d": 10, "Ga 4s": 2, "the rest": 6}, "states_at_the_fermi_level_per_eV_per_atom_of_its_element": {"Rh 4d": 0.43, "Cu 3d": 0.28, "Ga 4s": 0.013, "Ga 4p": 0.085}}, "structure": {"cell": {"a": 2.996, "c": 14.881}, "sites": [["Rh", "1a", 0, 0, 0], ["Rh", "2g", 0, 0, 0.1996], ["Rh", "2g", 0, 0, 0.3984], ["Cu", "1d", 0.5, 0.5, 0.5], ["Ga", "2h", 0.5, 0.5, 0.1021], ["Ga", "2h", 0.5, 0.5, 0.3075]], "relaxed_in": "r²SCAN", "starting_structure": "a calculated one from the Open Quantum Materials Database"}, "ground_state": {"method": "r²SCAN", "program": "our DFT code", "energy_above_hull_meV_per_atom": 42, "magnetic_order": "none"}, "notes_on_the_results": {"notes": ["Within 1.5 eV of the Fermi level the density of states, per eV and atom and averaged over about 0.1 eV, is highest (1.60) at the lower end of that range. Within 1.5 eV of the Fermi level it is lowest (0.24) at +0.25 eV."]}, "run_times": {"this_property": ["Our DFT code, r²SCAN single point with density of states (10 atoms, 432 k-points, 2,420-point k-mesh for the density of states): 23 s on 16 vCPUs (AMD EPYC)."]}}